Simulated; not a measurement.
{"formula": "YMn2CP", "space_group": "Cmcm", "property": "Bader charges", "method": {"name": "r²SCAN, with Bader's analysis of the density", "program": "our DFT code", "known_error": "In our tests on over 100 crystals, our DFT code's and VASP's mean charges of an element differed by 0.01 e in the median, and by about 0.3 e at most, in perchlorates, where our DFT code's match a calculation with all the electrons."}, "notes": ["A Bader charge is not an oxidation state: in a salt it's usually smaller, and in an alloy it also counts how the atoms share the space.", "Our own script averages the atoms' charges, and gives any maximum of the density on a bond between two like atoms of a non-metal or metalloid to those atoms.", "Electrons between the atoms, as in an electride, count as an atom's unless the density has a maximum there.", "The remaining notes are on the crystal's structure and ground state.", "r²SCAN can give a metal moments that are too large, or that the real one lacks, and can choose the wrong order."], "caution": "The crystal's structure or ground state is in some doubt; see the notes after the results.", "structure": {"cell": {"a": 3.647, "b": 10.941, "c": 7.019}, "sites": [["Y", "4c", 0, 0.4609, 0.25], ["Mn", "8f", 0, 0.1673, 0.0552], ["C", "4a", 0, 0, 0], ["P", "4c", 0, 0.735, 0.25]], "relaxed_in": "r²SCAN", "starting_structure": "a calculated one, made by putting other elements into a structure from the Materials Project or the Crystallography Open Database and relaxing it with the learned potential PET-OMat"}, "values": {"mean_charges_e": {"Y": 1.85, "Mn": 0.64, "C": -1.71, "P": -1.43}, "mean_basin_volumes_Å3": {"Y": 13.7, "Mn": 11.3, "C": 14.3, "P": 19.4}}, "ground_state": {"method": "r²SCAN", "program": "our DFT code", "energy_above_hull_meV_per_atom": 67, "magnetic_order": "antiferromagnetic"}, "notes_on_the_results": {"notes": ["The remaining notes are on the crystal's structure and ground state.", "The ground state's bands, in r²SCAN, touch or overlap only slightly, and that functional can close a real gap."]}, "run_times": {"this_property": ["Our DFT code, r²SCAN single point with Bader charges (10 atoms, 750 k-points, spin-polarised): 53 s on 16 vCPUs (AMD EPYC)."]}}